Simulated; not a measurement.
{"formula": "NiVTe2", "space_group": "Cmce", "property": "Bader charges", "method": {"name": "r²SCAN+rVV10, with Bader's analysis of the density", "program": "our DFT code", "known_error": "In our tests on over 100 crystals, our DFT code's and VASP's mean charges of an element differed by 0.01 e in the median, and by about 0.3 e at most, in perchlorates, where our DFT code's match a calculation with all the electrons."}, "notes": ["A Bader charge is not an oxidation state: in a salt it's usually smaller, and in an alloy it also counts how the atoms share the space.", "Our own script averages the atoms' charges, and gives any maximum of the density on a bond between two like atoms of a non-metal or metalloid to those atoms.", "Electrons between the atoms, as in an electride, count as an atom's unless the density has a maximum there.", "The values leave out spin–orbit coupling.", "The remaining notes are on the crystal's structure and ground state.", "r²SCAN+rVV10 can give a metal moments that are too large, or that the real one lacks, and can choose the wrong order."], "structure": {"cell": {"a": 7.847, "b": 14.568, "c": 6.131}, "sites": [["Ni", "8f", 0, 0.0602, 0.1503], ["V", "8d", 0.2868, 0, 0], ["Te", "8e", 0.25, 0.157, 0.25], ["Te", "8f", 0, 0.1057, 0.7517]], "relaxed_in": "r²SCAN+rVV10", "starting_structure": "a calculated one from the Alexandria database"}, "values": {"mean_charges_e": {"Ni": -0.26, "V": 1.09, "Te": -0.42}, "mean_basin_volumes_Å3": {"Ni": 12.6, "V": 11.2, "Te": 31.9}}, "ground_state": {"method": "r²SCAN+rVV10", "program": "our DFT code", "energy_above_hull_meV_per_atom": 13, "magnetic_order": "antiferromagnetic"}, "notes_on_the_results": {"notes": ["The remaining notes are on the crystal's structure and ground state.", "The crystal's relaxation began in space group P2_1/c with 16 atoms in the primitive cell, and ended within 0.03 Å of the higher symmetry of space group Cmce."]}, "run_times": {"this_property": ["Our DFT code, r²SCAN+rVV10 single point with Bader charges (32 atoms, 128 k-points, spin-polarised): 3.2 min on 16 vCPUs (AMD EPYC)."]}}